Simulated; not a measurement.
{"formula": "SrH4P2O6", "space_group": "P-1", "property": "electronic permittivity and Born charges", "method": {"name": "HSE06 perturbation theory, with the ions held, on the structure from r²SCAN+rVV10", "program": "dft", "known_error": "In our tests of HSE06 on 19 crystals without moments, the electronic permittivity was typically 2% from the measured one, and at worst 35% too low, but no tested crystal was molecular or hydrogen-bonded."}, "notes": ["The indices and the reflectance, at normal incidence, hold well below the gap and above the vibrations, and the polarisability is by Clausius and Mossotti's relation. A single permittivity is a mean over directions, and the single index and the reflectance follow from the mean electronic permittivity. The principal indices are listed lowest first, and the birefringence is their spread.", "Tensors have x along a and y in the plane of a and b, and a Born tensor is that of the atom at its site's listed position, with a row for each direction of the field. An element's sites are numbered in the structure's order.", "The structure's stability wasn't tested in HSE06.", "The remaining notes are on the crystal's structure and ground state.", "The gap in r²SCAN+rVV10 is typically 20 to 30% too narrow, by our tests."], "values": {"electronic_permittivity": 2.46, "refractive_index": 1.57, "principal_refractive_indices": [1.532, 1.58, 1.593], "birefringence": 0.061, "reflectance_below_the_gap": 0.049, "electronic_polarisability_Å3_per_formula_unit": 11.4, "electronic_permittivity_tensor": [[2.44, 0, -0.07], [0, 2.53, 0.02], [-0.07, 0.02, 2.41]], "born_charges_e": [{"site": "Sr", "mean": 2.57, "tensor": [[2.64, -0.06, -0.06], [-0.08, 2.69, 0.04], [-0.05, 0.05, 2.37]]}, {"site": "H1", "mean": -0.21, "tensor": [[-0.16, -0.03, 0.04], [-0.04, -0.21, -0.01], [0.05, -0.01, -0.26]]}, {"site": "H2", "mean": 0.72, "tensor": [[0.52, -0.21, -0.22], [-0.28, 0.76, 0.42], [-0.26, 0.39, 0.87]]}, {"site": "H3", "mean": -0.23, "tensor": [[-0.18, -0.03, 0.05], [-0.01, -0.27, 0.05], [0.03, 0.05, -0.23]]}, {"site": "H4", "mean": 0.75, "tensor": [[0.46, 0.43, -0.12], [0.38, 1.28, -0.27], [-0.14, -0.3, 0.49]]}, {"site": "P1", "mean": 2.78, "tensor": [[3.06, 0.1, -0.22], [0.23, 3.17, -0.04], [-0.26, -0.05, 2.1]]}, {"site": "P2", "mean": 2.78, "tensor": [[2.73, -0.29, 0.04], [-0.32, 2.8, 0.46], [0.15, 0.52, 2.81]]}, {"site": "O1", "mean": -1.58, "tensor": [[-1.25, -0.15, 0.16], [-0.14, -2.26, 0.41], [0.13, 0.31, -1.23]]}, {"site": "O2", "mean": -1.58, "tensor": [[-1.57, 0.4, 0.41], [0.36, -1.86, -0.29], [0.37, -0.25, -1.29]]}, {"site": "O3", "mean": -1.32, "tensor": [[-1.18, -0.15, -0.19], [-0.18, -1.31, -0.5], [-0.35, -0.51, -1.48]]}, {"site": "O4", "mean": -1.68, "tensor": [[-1.64, 0.33, -0.15], [0.43, -2.0, 0.1], [-0.08, 0.04, -1.4]]}, {"site": "O5", "mean": -1.44, "tensor": [[-1.93, -0.41, -0.26], [-0.51, -1.42, 0.08], [-0.11, 0.15, -0.97]]}, {"site": "O6", "mean": -1.56, "tensor": [[-1.52, 0.07, 0.51], [0.16, -1.37, -0.44], [0.54, -0.38, -1.78]]}]}, "structure": {"cell": {"a": 5.801, "b": 7.171, "c": 7.777, "alpha": 96.42, "beta": 104.84, "gamma": 107.02}, "sites": [["Sr", "2i", 0.1649, 0.2872, 0.4588], ["H", "2i", 0.0895, 0.7305, 0.0809], ["H", "2i", 0.2668, 0.0328, 0.942], ["H", "2i", 0.3481, 0.6045, 0.9469], ["H", "2i", 0.4397, 0.0503, 0.7099], ["P", "2i", 0.1735, 0.7623, 0.2708], ["P", "2i", 0.4511, 0.7259, 0.8377], ["O", "2i", 0.0736, 0.5717, 0.3326], ["O", "2i", 0.0978, 0.928, 0.3506], ["O", "2i", 0.275, 0.1395, 0.0386], ["O", "2i", 0.2891, 0.8567, 0.7847], ["O", "2i", 0.4734, 0.82, 0.3193], ["O", "2i", 0.4862, 0.6018, 0.6842]], "relaxed_in": "r²SCAN+rVV10", "starting_structure": "a measured one from the Crystallography Open Database"}, "ground_state": {"method": "r²SCAN+rVV10", "program": "dft", "energy_above_hull_meV_per_atom": 5, "magnetic_order": "none"}, "notes_on_the_results": {"notes": ["Light that passes straight through the layers has indices of 1.560 and 1.592, which differ by 0.032."]}, "run_times": {"this_property": ["HSE06 single point (26 atoms, 12 k-points): 14 s on 16 vCPUs (AMD EPYC).", "HSE06 DFPT permittivity and Born charges with their ground state (26 atoms, 12 k-points, further k-points of its own for the field's response): 69 s on 16 vCPUs (AMD EPYC).", "Together these used 22 vCPU-minutes."]}}